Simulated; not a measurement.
{"formula": "GaNbO4", "space_group": "C2/m", "property": "point defect", "of": {"defect": "Nb on Ga's site"}, "method": {"name": "r²SCAN supercell at one k-point, searched from several starting structures in PBEsol, relaxed in VASP, given its energies by single points in our DFT code, corrected for its size, and set against HSE06's band edges", "program": "VASP 6.6.1 for the supercells' structures, with our DFT code for their energies, our DFT code for the band edges and the permittivity, our DFT code for the search for higher spins, and pydefect 0.10.1 for the correction", "known_error": "This sort of defect wasn't checked systematically, but donors' levels deeper than 0.1 eV were 0.4 eV from measured ones on average, and anion vacancies' 0.6 eV; formation energies were 0.5 eV off for Schottky and Frenkel pairs, nearly all in halides, and a like calculation of neutral oxygen vacancies was 0.8 eV off. All those tests but the oxygen vacancies' had VASP's energies for the supercells, and not our DFT code's. For those energies the cells weren't relaxed again in our DFT code, which would usually change the energies only slightly. A capture's relaxation and emission peak are more sensitive to that."}, "notes": ["Charges from +2 to −4 were calculated, in a supercell of 72 atoms whose images lie 9.5 Å apart. There, at one mean-value k-point, away from Γ, VASP relaxed 27 defect structures with PBEsol, and then, with r²SCAN, the best at each charge that the defect held. A relaxation stops, often at its first step in the second functional, once it is predicted to gain under 4 meV more in the first or 8 meV in the second, and that gain is counted. One that runs out of steps may have up to 50 meV left. The size correction (after Kumagai and Oba) uses a static permittivity of 11.7 to 18.9 by axis.", "The remaining notes are on the crystal's structure and ground state.", "In a wide-gap oxide of Ti, V, Nb, Ta, Mo or W, the gap in r²SCAN is typically 0 to 15% below the measured edge of absorption, by our tests."], "caution": "Some of these results are doubtful; see the notes after them.", "structure": {"cell": {"a": 12.491, "b": 3.795, "c": 6.622, "beta": 107.9}, "sites": [["Ga", "4i", 0.1976, 0, 0.316], ["Nb", "4i", 0.1035, 0, 0.7323], ["O", "4i", 0.0543, 0, 0.3649], ["O", "4i", 0.1379, 0, 0.0162], ["O", "4i", 0.259, 0, 0.6454], ["O", "4i", 0.3621, 0, 0.2979]], "relaxed_in": "r²SCAN", "starting_structure": "a measured one from the Crystallography Open Database"}, "values": {"host_band_gap_eV": 5.12, "stable_charges": [2, 1, 0, -1, -2], "further_charges_may_be_stable": true, "transition_levels": [{"charges": "+2/+1", "above_valence_band_eV": 3.89, "below_conduction_band_eV": 1.23}, {"charges": "+1/0", "above_valence_band_eV": 4.33, "below_conduction_band_eV": 0.79}, {"charges": "0/-1", "above_valence_band_eV": 4.74, "below_conduction_band_eV": 0.38}, {"charges": "-1/-2", "above_valence_band_eV": 4.86, "below_conduction_band_eV": 0.26}], "formation_energy_with_fermi_level_at_valence_band_top_eV": {"+2": -7.1, "+1": -3.22, "0": 1.11, "-1": 5.85, "-2": 10.71}, "formation_energy_with_fermi_level_in_mid_gap_eV": -1.98, "growth_for_these_energies": {"favours_the_defect": "most", "chemical_potentials_from_elements_at_0_K_eV": {"Nb": -1.51, "Ga": -0.09}, "in_equilibrium_with": ["solid GaO from our own calculations", "solid Nb₁₂O₂₉ from the Materials Project"]}, "opposite_growth": {"chemical_potentials_from_elements_at_0_K_eV": {"Nb": -7.43, "Ga": -3.57}, "in_equilibrium_with": ["O₂ gas at 1000 K and 1 bar", "solid Ga₂O₃ from the Materials Project"], "adds_to_formation_energy_eV": 2.44}, "unpaired_electrons": {"+2": 0, "+1": 1, "0": 2, "-1": 1, "-2": 2}, "capture_of_a_carrier": {"charge_before": 1, "captures": "hole", "zero_phonon_line_eV": 3.89, "relaxation_energy_eV": 0.6, "mean_phonon_energy_meV": 90, "huang_rhys_factor": 6.6, "classical_barrier_to_nonradiative_capture_eV": 4.55, "emission_peak_if_radiative_eV": 3.29, "emission_width_at_300_K_eV": 0.56}}, "ground_state": {"method": "r²SCAN", "program": "our DFT code", "energy_above_hull_meV_per_atom": 0, "magnetic_order": "none"}, "notes_on_the_results": {"notes": ["Aligned by the mean electrostatic potential, HSE06's valence-band top lies 0.73 eV below r²SCAN's, and its conduction-band bottom 0.39 eV above r²SCAN's, whose gap is 4.00 eV with the supercell's settings. Unless it is said below, a deep level stays put while those edges move, so its depth changes by that edge's shift.", "The formation energies and levels are from single points in our DFT code with r²SCAN, at the same k-point, on the structures that VASP relaxed: the perfect cell's and the defect's at charges of +2, +1, 0, −1, −2 and −3. The elements' energies are our DFT code's too, as the chemical potentials are. The structures, the spins, the orbitals that decide which states count and the relaxation that follows a capture are VASP's. So are r²SCAN's own gap and band edges above, and the energy by which the perfect crystal traps a carrier, which therefore compares only roughly with the energies here.", "At a charge of +2, it has 6 O at 1.87 to 2.19 Å, where Ga had 6 O at 1.89 to 2.10 Å. At a charge of +1, with one unpaired electron and 52% of the atoms' spin on one Nb, it has 6 O at 1.89 to 2.20 Å, where Ga had 6 O at 1.89 to 2.10 Å. At a charge of 0, with two unpaired electrons and 78% of the atoms' spin on three Nb, it has 6 O at 1.87 to 2.21 Å, where Ga had 6 O at 1.89 to 2.10 Å. At a charge of −1, with one unpaired electron and 75% of the atoms' spin on two Nb, it has 6 O at 1.85 to 2.22 Å, where Ga had 6 O at 1.89 to 2.10 Å, and lies 0.3 Å off the site. At a charge of −2, with two unpaired electrons and 77% of the atoms' spin on two Nb, it has 6 O at 1.88 to 2.24 Å, where Ga had 6 O at 1.89 to 2.10 Å, and lies 0.3 Å off the site.", "Where a closed shell's last filled and first empty orbitals lay close in energy and were at least partly localised, our DFT code relaxed it in r²SCAN both without spin and as a triplet. For the charge of −2, where they lay 0.36 eV apart, the triplet was then relaxed in VASP too, and there it lies 0.16 eV lower than the closed shell, and so takes its place. No state with opposed spins and no net moment was sought.", "At a charge of +1 the defect can capture a hole from the valence-band top, which frees 3.89 eV. The atoms then move, by 0.8 amu^½ Å in mass-weighted distance, and give 0.60 eV to phonons, so the emission peaks at 3.29 eV. Of that relaxation, 0.33 eV is the correction for the cell's size, mostly for the ions' polarisation beyond it. The motion and its forces are only those within the cell. By the forces that set off that motion, the phonons' mean energy is 90 meV, and so the Huang–Rhys factor is 6.6. That makes the band 0.55 eV wide at half its height in the cold, and 0.56 eV at 300 K. The two states' parabolas cross 4.6 eV up, which is the classical barrier to capture without light. Any error in HSE06's gap passes into these energies. Stiff modes rule the phonons' mean energy, so the Huang–Rhys factor is a lower bound. The hole is taken from its band's edge, though by this method it first traps itself in this crystal, by 0.57 eV, which would lower the zero-phonon line by as much. In our tests in GaN, this method's emission peaks were 0.15 to 0.9 eV too low.", "Where Nb has a partly filled d or f shell, its levels are less sure, since r²SCAN misplaces such a shell. That near the conduction-band bottom, and at so high a charge, (−1/−2) may not lie in the gap at all, given the error of the correction for the cell's size.", "This method gives each carrier all of its band edge's move from r²SCAN to HSE06, or none of it, though a carrier may really take a part. Carriers in a wide orbital are given all of it, which raises the calculated state by 0.4 eV at a charge of −3, and may be too much. So the energy at a charge of −3 turns on that, and isn't settled.", "These numbers aren't settled, and are only for information. With the Fermi level at the valence-band top, the formation energy came out at 16.45 eV at a charge of −3.", "O₂ is taken as no richer than at 1000 K and 1 bar, and all else is at 0 K. With the Fermi level less than 3.55 eV above the valence-band top its energy is below zero, so it would form until it had pushed the Fermi level back.", "The level (0/−1) lies inside r²SCAN's own conduction band, and would leave the gap if it moved with that edge to HSE06's. The level (−1/−2) lies inside r²SCAN's own conduction band, and would leave the gap if it moved with that edge to HSE06's. By this method, the last electron at a charge of −1 and −2 is bound hardly more deeply, if at all, than one that traps itself in the perfect crystal, which gains 0.35 eV with its self-interaction avoided. So it may belong or pass to the host, and those charges may not be stable. The charge −1 is stable by only 0.06 eV, which is within this method's error, so it may not be stable at all. Each charge's spin was chosen in PBEsol, unless a triplet was run as above, and at a k-point that splits degenerate levels, so a higher one may be the true one. Only the nearest neighbours are listed, so longer bonds may be left out. In such a compound of Nb, HSE06's gap may be too wide as well as too narrow, and the levels' depths err with it. The edges' error also passes into the formation energies of charged states, and of those with a shallow or localised carrier.", "The remaining notes are on the crystal's structure and ground state.", "The crystal's relaxation began in space group C2 with 12 atoms in the primitive cell, and ended within 0.03 Å of the higher symmetry of space group C2/m."]}, "run_times": {"this_property": ["Our DFT code, r²SCAN single point, 8 runs: from 6 s (12 atoms, 72 k-points) to 57 s (72 atoms, 1 k-point, spin-polarised, charged cell) on 4 vCPUs, summing to 4.7 min.", "Our DFT code, HSE06 single point with band energies (12 atoms, 36 k-points, bands at 6 k-points): 44 s on 16 vCPUs (AMD EPYC).", "Our DFT code, r²SCAN single point with band energies (12 atoms, 135 k-points, bands at 4 k-points): 9 s on 4 vCPUs (AMD EPYC).", "Our DFT code, r²SCAN DFPT Γ-point phonons, permittivity and Born charges with their ground state (12 atoms, 72 k-points, further k-points of its own for the field's response): 23 s on 16 vCPUs (AMD EPYC).", "pydefect, finite-size charge corrections, 30 runs: 2 to 3 s each on 4 vCPUs (AMD EPYC), summing to 68 s.", "Our DFT code, r²SCAN relaxation of a supercell's atoms, to compare its spins, 2 runs (72 atoms, 1 k-point): 2.6 min (4 steps) and 8.3 min (spin-polarised, 6 steps) on 4 vCPUs (Intel Xeon).", "Its runs, timed or not, include those on the perfect crystal, and any on an element, but not those behind its hull of competing phases."]}}